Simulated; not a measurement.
{"material": "amorphous SiO₂/largely crystalline HfO₂ with an oxide layer of 75% Dy and 25% Nb", "family": "dipole layers between amorphous silica and largely crystalline hafnia", "design": {"dopant": "Dy", "codopant": "Nb", "share": 25}, "added_cations_1e14_per_cm2": {"Dy": 5.44, "Nb": 1.81}, "method": "Learned potentials made this structure. NEP89 quenched the two films, and PET-MAD relaxed them, and then, with every mass set to 25 u, melted the middle of the stack at 5000 K, held it at 3200 K for 4.5 ps, cooled it to 1400 K in 9 ps and then to 100 K, and relaxed it. r²SCAN in our DFT code at 500 eV (PAW, Γ point, dipole correction) then relaxed it for up to 12 steps, towards 0.12 eV/Å. Atoms tagged 0 stayed where the potentials put them, and those tagged 2 moved as one body. The undoped stacks' and crystalline oxides' values were calculated beforehand in our DFT code, with the same PAW files. A threshold shift is the vacuum step of a blank, which is the same stack with a layer of HfO₂, less this stack's. The learned potential is poor for open 4f shells, so it melted Y in place of Dy, and only the DFT relaxation tells the two apart. There Dy is trivalent, with its 4f electrons held in the core, so their levels are left out of the gap.", "check_against_measurements": "This method missed its check: for six elements, differences between mean shifts were 0.32 V off, where 0.25 was allowed and predicting no change gives 0.44. That supports a large change's direction, and not its size. The other quantities are unchecked. Measured with Dy alone, in other stacks: about −0.25 V from a 1 nm cap, of which an unknown share reached the interface (Van Elshocht et al., Journal of Vacuum Science and Technology B 27, 209, 2009). No measured shift was compared for Nb.", "limits": "There is no silicon channel, gate metal or fixed charge, and the layer was put at the interface by hand. The potentials have no explicit long-range electrostatics. PET-MAD's energies favour large dipoles more than r²SCAN's do, so it probably exaggerates differences between layers. The slab's free faces can set its gap. The melt's height is fixed by an assumed volume for each oxide, which the added thickness mostly repeats.", "note": "This is one small glass. Its step scatters from glass to glass by 0.6 to 1.2 V, depending on the layer, so only the mean of many is a prediction. A state's shares are as our DFT code divides it among the atoms, and another division would give other shares.", "caution": "Some of these results are doubtful; see the notes after them.", "zero_of_the_shifts": "The blank only adds HfO₂ to HfO₂, which should shift nothing, yet its vacuum step lies 0.26 ± 0.05 V from that of the stack with no layer, for an unknown cause. So the zero of these shifts is unsure by about that much, and those from the blank were mostly more negative than the measured ones.", "threshold_shift_of_all_cells_V": {"mean": -0.32, "standard_error": 0.066, "cells": 128, "mean_from_the_stack_with_no_layer": -0.056}, "r2SCAN": {"vacuum_step_hafnia_less_silica_eV": -0.923, "slab_gap_eV": 3.651, "highest_filled_state_shares": {"O": 0.95, "Si": 0.04, "Hf": 0.0, "Dy": 0.01, "Nb": 0.0}, "lowest_empty_state_shares": {"O": 0.34, "Si": 0.02, "Hf": 0.02, "Dy": 0.04, "Nb": 0.58}, "threshold_shift_V": 0.469, "largest_force_left_eV_per_angstrom": 0.375, "dopants": {"Dy": {"effective_coordination_number": 6.07, "oxygen_bond_angstrom": 2.302, "share_of_its_oxygens_on_Si": 0.3, "share_of_its_oxygens_on_Hf": 0.63}, "Nb": {"effective_coordination_number": 4.2, "oxygen_bond_angstrom": 1.885, "share_of_its_oxygens_on_Si": 0.33, "share_of_its_oxygens_on_Hf": 0.33}}, "Si_O_Si_bridges": 43, "oxygens_on_one_Si": 10, "O_O_bonds": 0}, "structure_from_the_learned_potentials": {"cell_angstrom": [10.5, 10.5, 30.0], "elements": "O O Si Si Si O O O Si O O Si O O Si O Si O Si Si O O O O O Si O Si O O O O Si O Si Si O O Si O O O O Si O O O O O O Si O O Si O O O O O O Si O Si O Si Si O O O Si Si O O O O O O O Hf O O Hf O Hf O Hf Hf O Hf O Hf Hf O O Hf O O O Hf O O O O O O Hf O O Hf O O Hf O O Hf O Hf O Hf O Hf Hf Hf O Hf O Hf O O O Hf O O O O O O O O O Hf O O Hf O Dy Dy Dy Dy O Nb O Dy Dy O O O O O O O Nb O O O O", "tags": "1110001110011001101110100001111000000010001001111010111100111110101110002211112111212211122112112221222112211121111121111221221112121211221111121111111111111111111111", "positions_angstrom": [[0.147, 1.066, 9.782], [9.072, 0.111, 11.41], [0.375, 5.872, 11.368], [5.177, 0.056, 7.194], [10.236, 8.836, 7.58], [8.065, 0.122, 8.893], [6.776, 6.461, 14.866], [0.61, 1.566, 15.853], [8.044, 9.699, 12.287], [1.141, 4.42, 7.973], [4.697, 5.555, 6.013], [1.029, 3.115, 12.262], [6.995, 0.074, 13.141], [2.021, 5.082, 5.608], [1.091, 3.98, 6.407], [1.229, 6.301, 12.709], [5.541, 0.791, 12.876], [6.965, 6.523, 7.157], [9.429, 10.491, 9.837], [4.749, 3.966, 9.623], [1.148, 6.177, 9.946], [5.476, 10.496, 8.757], [7.875, 6.702, 9.529], [4.266, 1.364, 6.795], [8.49, 2.088, 7.164], [3.159, 6.142, 6.139], [2.283, 10.496, 5.823], [4.618, 0.76, 9.951], [0.119, 4.268, 11.534], [1.815, 2.283, 11.12], [5.177, 5.056, 13.392], [9.384, 10.019, 6.784], [2.674, 8.983, 6.337], [4.204, 9.258, 6.914], [2.622, 1.268, 6.807], [8.585, 3.684, 6.82], [8.774, 4.814, 8.001], [2.877, 6.382, 7.726], [1.771, 1.146, 9.94], [6.706, 0.15, 6.587], [2.934, 7.616, 5.455], [1.292, 8.655, 7.168], [10.281, 8.889, 16.66], [8.154, 0.487, 7.315], [1.854, 2.555, 6.228], [7.559, 8.704, 11.082], [3.255, 4.648, 9.615], [5.581, 2.423, 12.985], [5.633, 4.183, 10.978], [9.471, 7.399, 7.387], [6.117, 3.877, 12.52], [7.084, 4.106, 6.229], [6.863, 6.55, 12.124], [9.946, 1.732, 14.727], [4.551, 2.348, 9.516], [8.786, 8.653, 13.273], [10.009, 3.853, 5.974], [5.543, 4.683, 8.377], [4.871, 7.74, 13.605], [9.464, 6.653, 11.495], [7.956, 7.135, 11.072], [2.909, 5.989, 14.833], [1.745, 5.293, 13.908], [2.164, 1.002, 8.367], [5.944, 6.596, 13.456], [2.068, 5.464, 8.789], [2.176, 3.926, 13.11], [3.095, 0.255, 10.386], [0.08, 2.295, 13.314], [8.352, 6.4, 8.019], [6.032, 5.204, 6.903], [10.206, 9.215, 9.16], [9.555, 3.287, 22.9], [2.049, 10.148, 22.282], [9.982, 1.632, 20.965], [0.304, 2.539, 18.766], [5.614, 1.736, 17.764], [8.85, 2.825, 15.356], [3.491, 8.548, 22.73], [0.152, 4.883, 17.642], [6.982, 1.986, 22.117], [9.134, 8.522, 19.163], [10.133, 8.632, 24.545], [6.177, 3.731, 21.553], [2.08, 1.553, 24.206], [3.26, 1.512, 22.544], [6.456, 10.358, 18.085], [5.184, 5.727, 21.405], [7.33, 2.901, 16.808], [4.309, 3.33, 22.696], [8.866, 1.369, 22.696], [0.876, 10.489, 20.63], [10.316, 6.994, 18.745], [6.99, 4.704, 23.441], [6.123, 0.031, 21.546], [3.203, 7.998, 20.769], [9.946, 6.982, 22.659], [7.392, 7.695, 24.471], [6.117, 6.568, 23.52], [5.183, 6.986, 18.934], [10.06, 10.123, 22.405], [1.684, 3.504, 22.407], [2.16, 8.6, 24.36], [7.791, 6.677, 19.188], [5.444, 0.502, 11.28], [0.806, 6.874, 24.12], [1.903, 6.764, 22.421], [2.251, 1.707, 20.673], [6.356, 7.482, 20.545], [2.643, 5.097, 20.724], [2.072, 4.979, 24.429], [4.009, 2.037, 18.981], [8.054, 1.037, 17.325], [8.107, 3.305, 18.65], [8.984, 1.574, 19.113], [0.327, 8.548, 20.586], [8.899, 5.192, 22.661], [7.94, 4.456, 20.935], [1.264, 3.464, 20.296], [5.496, 9.374, 19.785], [1.335, 6.86, 20.366], [3.203, 5.124, 22.721], [0.691, 3.336, 24.101], [1.34, 9.007, 14.332], [8.562, 8.491, 23.066], [10.075, 1.371, 24.388], [3.654, 8.539, 18.623], [10.484, 5.093, 20.573], [7.979, 8.798, 20.83], [7.559, 10.285, 23.064], [4.081, 5.308, 19.256], [10.096, 5.162, 24.441], [2.31, 9.922, 19.229], [5.576, 8.34, 22.283], [7.578, 6.786, 22.106], [3.272, 3.381, 15.666], [4.121, 6.715, 23.782], [4.487, 10.472, 22.968], [10.114, 10.347, 18.916], [2.551, 8.613, 16.84], [9.074, 5.102, 18.886], [4.717, 1.315, 20.79], [2.786, 1.437, 17.573], [0.867, 10.221, 23.994], [5.217, 3.711, 19.684], [1.423, 3.273, 16.863], [3.601, 8.967, 14.757], [1.281, 10.416, 17.26], [8.708, 5.064, 14.659], [7.611, 4.158, 12.988], [10.049, 8.885, 14.724], [7.93, 5.058, 16.919], [0.888, 6.806, 16.724], [6.634, 6.904, 17.084], [2.756, 3.724, 18.745], [4.424, 0.183, 13.844], [6.017, 3.572, 15.499], [5.086, 9.132, 17.15], [2.508, 6.707, 18.645], [9.749, 7.018, 15.11], [7.37, 0.623, 19.867], [4.471, 4.619, 15.391], [4.691, 5.41, 17.096], [0.623, 4.847, 15.011], [9.38, 0.241, 14.593], [7.707, 8.808, 17.753]]}, "structure_after_r2SCAN": {"cell_angstrom": [10.5, 10.5, 30.0], "elements": "O O Si Si Si O O O Si O O Si O O Si O Si O Si Si O O O O O Si O Si O O O O Si O Si Si O O Si O O O O Si O O O O O O Si O O Si O O O O O O Si O Si O Si Si O O O Si Si O O O O O O O Hf O O Hf O Hf O Hf Hf O Hf O Hf Hf O O Hf O O O Hf O O O O O O Hf O O Hf O O Hf O O Hf O Hf O Hf O Hf Hf Hf O Hf O Hf O O O Hf O O O O O O O O O Hf O O Hf O Dy Dy Dy Dy O Nb O Dy Dy O O O O O O O Nb O O O O", "tags": "1110001110011001101110100001111000000010001001111010111100111110101110002211112111212211122112112221222112211121111121111221221112121211221111121111111111111111111111", "positions_angstrom": [[0.173, 1.052, 9.846], [9.082, 0.081, 11.428], [0.542, 6.09, 11.29], [5.177, 0.056, 7.194], [10.236, 8.836, 7.58], [8.065, 0.122, 8.893], [6.746, 6.412, 14.682], [1.005, 1.683, 15.635], [8.03, 9.736, 12.34], [1.141, 4.42, 7.973], [4.697, 5.555, 6.013], [1.196, 3.307, 12.128], [6.989, 0.15, 13.164], [2.021, 5.082, 5.608], [1.091, 3.98, 6.407], [1.627, 6.536, 12.424], [5.529, 0.816, 12.81], [6.965, 6.523, 7.157], [9.437, 10.493, 9.847], [4.737, 3.964, 9.593], [1.149, 6.31, 9.806], [5.476, 10.496, 8.757], [7.999, 6.751, 9.533], [4.266, 1.364, 6.795], [8.49, 2.088, 7.164], [3.159, 6.142, 6.139], [2.283, 10.496, 5.823], [4.617, 0.788, 9.931], [0.215, 4.508, 11.57], [1.866, 2.503, 10.905], [5.314, 5.083, 13.147], [9.384, 10.019, 6.784], [2.674, 8.983, 6.337], [4.204, 9.258, 6.914], [2.622, 1.268, 6.807], [8.585, 3.684, 6.82], [8.774, 4.814, 8.001], [2.877, 6.382, 7.726], [1.791, 1.205, 9.923], [6.706, 0.15, 6.587], [2.934, 7.616, 5.455], [1.292, 8.655, 7.168], [10.82, 8.951, 16.668], [8.154, 0.487, 7.315], [1.854, 2.555, 6.228], [7.543, 8.72, 11.148], [3.256, 4.683, 9.64], [5.535, 2.442, 12.936], [5.728, 4.119, 10.869], [9.471, 7.399, 7.387], [6.224, 3.806, 12.388], [7.084, 4.106, 6.229], [7.237, 6.415, 12.077], [10.274, 1.833, 14.585], [4.508, 2.357, 9.45], [8.706, 8.727, 13.412], [10.009, 3.853, 5.974], [5.543, 4.683, 8.377], [5.114, 7.797, 13.08], [9.693, 6.95, 11.485], [8.145, 7.231, 11.038], [3.168, 6.254, 14.607], [2.042, 5.524, 13.662], [2.164, 1.002, 8.367], [6.102, 6.596, 13.19], [2.068, 5.464, 8.789], [2.385, 4.099, 12.923], [3.096, 0.322, 10.438], [0.34, 2.372, 13.145], [8.352, 6.4, 8.019], [6.032, 5.204, 6.903], [10.206, 9.215, 9.16], [10.251, 3.438, 22.574], [2.745, 10.299, 21.955], [10.684, 1.791, 20.658], [0.899, 2.731, 18.499], [6.142, 1.809, 17.53], [9.219, 2.967, 15.165], [4.188, 8.699, 22.403], [0.59, 5.003, 17.301], [7.681, 2.156, 21.809], [9.845, 8.684, 18.741], [10.83, 8.782, 24.218], [6.82, 3.866, 21.214], [2.776, 1.704, 23.88], [3.957, 1.662, 22.217], [7.054, 10.48, 17.856], [5.872, 5.861, 21.155], [7.736, 3.004, 16.668], [5.005, 3.481, 22.369], [9.562, 1.52, 22.369], [1.568, 10.658, 20.302], [10.922, 7.047, 18.541], [7.686, 4.855, 23.114], [6.811, 0.192, 21.248], [3.858, 8.166, 20.436], [10.642, 7.132, 22.332], [8.088, 7.846, 24.145], [6.813, 6.719, 23.193], [5.807, 7.116, 18.671], [10.756, 10.274, 22.078], [2.381, 3.654, 22.08], [2.857, 8.75, 24.033], [8.402, 6.856, 18.795], [5.527, 0.555, 11.212], [1.502, 7.025, 23.793], [2.599, 6.914, 22.095], [2.928, 1.873, 20.338], [7.043, 7.632, 20.229], [3.279, 5.257, 20.413], [2.768, 5.13, 24.103], [4.502, 2.161, 18.701], [8.624, 1.184, 17.076], [8.683, 3.402, 18.422], [9.628, 1.704, 18.8], [1.043, 8.736, 20.201], [9.596, 5.342, 22.334], [8.569, 4.656, 20.591], [1.864, 3.628, 20.024], [6.176, 9.508, 19.532], [1.954, 6.995, 20.074], [3.899, 5.275, 22.394], [1.388, 3.487, 23.774], [1.242, 8.666, 14.236], [9.258, 8.642, 22.74], [10.772, 1.522, 24.062], [4.279, 8.643, 18.298], [11.09, 5.217, 20.318], [8.702, 8.929, 20.451], [8.255, 10.436, 22.738], [4.678, 5.448, 18.925], [10.792, 5.313, 24.114], [3.05, 10.154, 18.855], [6.272, 8.49, 21.956], [8.279, 6.952, 21.781], [3.607, 3.669, 15.294], [4.818, 6.866, 23.455], [5.184, 10.623, 22.641], [10.826, 10.55, 18.601], [3.142, 8.738, 16.438], [9.588, 5.23, 18.626], [5.397, 1.487, 20.493], [3.322, 1.674, 17.21], [1.564, 10.372, 23.668], [5.801, 3.851, 19.345], [1.906, 3.398, 16.607], [3.577, 8.73, 14.211], [1.944, 10.537, 16.904], [8.877, 5.115, 14.441], [7.721, 4.008, 12.86], [10.028, 8.927, 14.827], [8.24, 5.073, 16.676], [1.338, 6.903, 16.426], [7.218, 7.146, 16.778], [3.309, 3.882, 18.437], [4.346, 0.119, 13.624], [6.38, 3.609, 15.317], [5.737, 9.195, 16.961], [3.07, 6.869, 18.319], [9.449, 7.174, 15.429], [8.046, 0.76, 19.597], [4.966, 4.772, 15.189], [5.142, 5.596, 16.861], [0.788, 5.258, 14.669], [9.67, 0.343, 14.516], [8.333, 9.006, 17.407]]}, "notes_on_the_results": {"known_limit": "Where our DFT code holds a lanthanide's 4f shell in the core, it uses pslibrary's PAW files with an added f projector. That projector was set by agreement with VASP, so a repeat in VASP isn't wholly independent. "}, "run_times": ["melt and quench of 2 cells with the learned potential PET-MAD, 64 runs (166 atoms): 2,020 to 5,031 s each on 4 vCPUs (AMD EPYC, Intel Xeon).", "r²SCAN relaxation in our DFT code, 128 runs (166 atoms): 117 to 952 s each on 16 vCPUs (AMD EPYC, Intel Xeon).", "HSE06 single point in our DFT code, 4 runs (166 atoms): 514 to 1,185 s each on 16 vCPUs (AMD EPYC, Intel Xeon)."]}